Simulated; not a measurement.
{"property": "capture of carriers at a defect's level", "host": "monoclinic HfO₂", "formula": "HfO2", "space_group": "P2_1/c", "defect": "P on a site of Hf", "symbol": "P_Hf", "level": "(+1/0)", "method": "Every value is calculated by DFT, and not measured, in our plane-wave PAW DFT code. Each is under its method's name: the screened hybrid HSE06; DD-r²SCAN, which is r²SCAN with a share of 1/ε∞ = 0.22 of unscreened exact exchange; the middle-range hybrid HISS; or plain r²SCAN, whose gap is too narrow. The cell has 144 sites, on r²SCAN's lattice, with one mean-value k-point and smooth cutoffs centred on 510 eV (HSE06 and HISS) and 540 eV (DD-r²SCAN and r²SCAN). Each charge's start came from a search of many sites, shapes and spins in r²SCAN and HSE06. HSE06 relaxed those starts. To find two states that a downhill path joins, one charge's structure is then given the other charge and relaxed. Each method relaxed both states at those spins, and followed each along the line through the minima, with closed shells kept unpolarised. Lower electronic states were searched for at both minima's structures, and not at the other points. The points take a looser SCF tolerance than the default, which moved a test's energy by under 0.2 meV. Where the carrier leaves its orbital on the defect, the difference of the two curves is extended as a straight line. Levels have Kumagai and Oba's correction (Phys. Rev. B 89, 195205), and count from that method's own band edges. The ions beyond the cell are added, as a second vibration that a point charge displaces, to the relaxation energies, Huang–Rhys factors, light, barriers and cross-sections. Cross-sections follow Alkauskas, Yan and Van de Walle (Phys. Rev. B 90, 075202), on each method's anharmonic curves. All take HSE06's electron–phonon coupling with the bands within 26 meV of the edge, uncorrected for the cell's charge, and a point charge's Sommerfeld factor at HSE06's harmonic mean mass. That analysis is by our own code. There is no spin–orbit coupling, dispersion term, vibrational entropy or narrowing of the gap by vibrations.", "lab_check": {"result": "This kind missed most of the marks that were set before it was compared with measurements. Only its levels passed. The figures are HSE06's, mostly for Si, Ge and GaN, and no gate oxide or silicon nitride was checked.", "levels": "Passed in HSE06 and DD-r²SCAN, and missed in the other two. 55 of 57 were found, and missed by 0.13 eV on average (10% of the gap), and by up to 0.67. DD-r²SCAN's missed by 0.13, HISS's by 0.18 and r²SCAN's by 0.28. Differences within a host missed by 0.14 eV, which is 90% of their mean size, though those over 0.2 eV had the right sign in 93% of pairs. The only three in oxides (Ga₂O₃ and ZnO) were all about 0.4 eV too shallow (34 to 71% of their depth). HSE06's gaps of GaN and AlN are 8% too narrow, and the other hybrids' 5 to 16% too wide. Oxides' gaps may be further off.", "relaxation_energies": "Missed. 20 were too large by 0.17 eV on average (53% of the measured mean), as an offset and not a factor, and the other hybrids' were larger still. In GaN about 0.07 eV of that comes from how the measured ones are defined. Changes within a host were good to 28%, and those over 0.1 eV had the right sign in 96% of pairs. Ten phonon energies were 37% too low, largely as they leave out the ions beyond the cell.", "light": "Missed. All 16 energies were too low, by 0.45 eV on average (17%; DD-r²SCAN's missed by 12% and HISS's by 11%) and by up to 1.3 in ZnO, though changes over 0.2 eV within a host all had the right sign. Ten widths in GaN were within 11% on average, but their order was unreliable.", "cross_sections": "Missed badly. 30 of 44 got a value. The 16 that release under three times their relaxation energy were off by a median factor of 10, and by up to 10⁵. The other 14 were off by a median factor of about 6,000, and by up to 10¹⁰ or more, nearly all too low, as were all 7 at attractive centres.", "barriers": "Missed. The cross-sections' own had a value for only 11, which missed by 0.02 eV on average, or as much as their size. Of the 16 classical barriers on the curves, 8 were under 0.1 eV, and the rest were 0.12 to 2.3 eV. So a high barrier or a small cross-section here doesn't show that the real capture is slow."}, "known_error": "A random sample, of 69 levels of 25 defects, was repeated in HSE06 in a cell about twice as large, at one k-point. In gaps over 2 eV the levels moved by 0.3% of the gap on average, the relaxation energies by 1.5% of their mean and the barriers by 5% of theirs. In narrower gaps those were 1.3%, 7% and 27%, the last mostly in a few cases. Cross-sections typically moved under twofold, but at worst by over 10⁵ (in Ge). By the later, fuller set of those repeats, about one in nine distances between the minima, and one in seven Huang–Rhys factors, moved by 10% or more. Searching 26 crossings in all coordinates changed their barriers by about 20% of their mean, and lowered 5 by over 0.1 eV. In a small cell, VASP's HSE06 repeated 172 sums of the two relaxation energies to 0.3% of their mean in the wider gaps, and to 0.5% in the narrower. In one more it ended in another electronic state, and was 55% higher. A barrier that rests on an extended curve is rough. Searching 47 defects again, with three times the random moves, found a state that was over 0.1 eV lower at 5 of their 154 stable charges (3%), all in oxides.", "definitions": "Q is the mass-weighted distance along the straight line from the higher charge's minimum (x = 0) to the lower's (x = 1). A charge's relaxation energy is its energy at the other's structure above its own minimum. Its phonon energy is from the cell's curvature along Q about that minimum, and its Huang–Rhys factor counts the phonons in its relaxation. A barrier on the curves is the least classical energy at which the two states meet, with the carrier at its band's edge. Tunnelling or a crossing off the line can make a real activation energy far lower, and a repulsive centre's field adds to it. Marcus's is (released − λ)²/4λ, for the mean relaxation energy λ, where the two are within twofold. A capture is inverted if it releases more than the final charge's relaxation energy. Light's energies are vertical ones, between the level and that band's edge. They're given where they lie in the gap and both charges keep the carrier on the defect, and don't show that it glows. A width is at half height, for a Gaussian. It takes one vibration along the line for all those in the cell, and so is narrower than they would give wherever soft and stiff ones both take part. A cross-section is for direct capture by many phonons alone, into one final structure, and is the coefficient over √(3kT/m), with the density-of-states mass. It leaves out capture through excited or hydrogen-like states, other vibrations, Auger capture and light, so a real one can be far larger. The carrier is taken to be in its band, though many oxides trap holes by themselves. A host's atom between the sites, with an empty site beside it, has sometimes just swung aside by about 1 Å, with its bonds whole. A small v is a vacancy.", "notes_with_values_in_HSE06_unless_they_name_another_method": ["In this host HSE06 traps a hole with no defect, about 0.11 eV from its band's edge. So a defect binds one only by as much as its level is deeper than that.", "Some of these results are doubtful; see the notes after them."], "band_gap_eV": {"HSE06": 5.72, "DD-r²SCAN": 6.58, "HISS": 6.58, "r²SCAN": 4.59}, "level_above_valence_band_eV": {"HSE06": 5.17, "DD-r²SCAN": 5.64, "HISS": 5.88, "r²SCAN": 4.32}, "distance_between_the_minima_u½Å": {"HSE06": 3.42, "DD-r²SCAN": 3.53, "HISS": 3.54, "r²SCAN": 3.31}, "longest_move_of_an_atom_Å": {"HSE06": 0.21, "DD-r²SCAN": 0.22, "HISS": 0.23, "r²SCAN": 0.18}, "part_of_each_relaxation_energy_from_ions_beyond_the_cell_eV": 0.28, "states": [{"charge": 1, "net_spin_μB": 0, "structure_in_HSE06": "One P lies 0.68 Å from a 7-fold site of Hf, with 4 O at 1.52 to 1.59 Å. Of the host's other atoms, these have drawn apart: Hf–O from 2.24 to 3.02 Å.", "relaxation_energy_eV": {"HSE06": 1.29, "DD-r²SCAN": 1.37, "HISS": 1.43, "r²SCAN": 1.17}, "phonon_energy_meV": {"HSE06": 27, "DD-r²SCAN": 27, "HISS": 28, "r²SCAN": 26}, "Huang_Rhys_factor": {"HSE06": 41.0, "DD-r²SCAN": 44.0, "HISS": 45.0, "r²SCAN": 37.0}}, {"charge": 0, "net_spin_μB": 1, "structure_in_HSE06": "One O lies between the sites, with 1 P at 1.49 Å, 6 O at 2.46 to 2.99 Å and 3 Hf at 2.60 to 3.14 Å. One P lies 0.70 Å from a 7-fold site of Hf, with 4 O at 1.49 to 1.58 Å. A 4-fold site of O is empty, 1.11 Å from the O and 2.50 Å from the P. Those two atoms are 1.49 Å apart.", "relaxation_is_a_rough_one_from_an_extended_curve_in": "HSE06, DD-r²SCAN, HISS and r²SCAN", "relaxation_energy_eV": {"HSE06": 1.09, "DD-r²SCAN": 1.08, "HISS": 1.1, "r²SCAN": 0.9}, "phonon_energy_meV": {"HSE06": 25, "DD-r²SCAN": 26, "HISS": 27, "r²SCAN": 23}, "Huang_Rhys_factor": {"HSE06": 35.0, "DD-r²SCAN": 34.0, "HISS": 34.0, "r²SCAN": 30.0}}], "electron_capture": {"reaction": "P_Hf(+1) + e⁻ → P_Hf(0)", "centre": "attractive", "energy_released_eV": {"HSE06": 0.55, "DD-r²SCAN": 0.94, "HISS": 0.69, "r²SCAN": 0.26}, "barrier_rests_on_an_extended_curve_in": "HSE06, DD-r²SCAN, HISS and r²SCAN", "barrier_on_the_curves_eV": {"HSE06": 0.07, "DD-r²SCAN": 0.01, "HISS": 0.05}, "Marcus's_barrier_eV": {"HSE06": 0.09, "DD-r²SCAN": 0.02, "HISS": 0.06, "r²SCAN": 0.14}, "absorbed_light_that_frees_the_carrier_eV": {"HSE06": 1.84, "DD-r²SCAN": 2.31, "HISS": 2.12, "r²SCAN": 1.43}, "doubts_on_the_cross_section": "A value over 2.7e-14 cm² passes what s-wave scattering allows at 300 K, so it only shows that the capture is very fast.", "direct_multiphonon_cross_section_at_300_K_cm²": {"HSE06": 1.2e-13, "DD-r²SCAN": 1.7e-12, "HISS": 3.4e-13, "r²SCAN": 1.6e-14}, "its_range_among_the_hybrids_in_decades": 1.2, "in_HSE06": {"coupling_eV_per_u½Å": 0.075, "coupling_taken_at": "P_Hf(0)", "Sommerfeld_factor_at_300_K": 10.0, "coefficient_at_300_K_cm³_per_s": 1.2e-06, "cross_section_cm²": {"150 K": 1e-13, "450 K": 1.3e-13}, "its_activation_energy_near_300_K_eV": 0.01}}, "hole_capture": {"reaction": "P_Hf(0) + h⁺ → P_Hf(+1)", "centre": "neutral", "energy_released_eV": {"HSE06": 5.17, "DD-r²SCAN": 5.64, "HISS": 5.88, "r²SCAN": 4.32}, "barrier_on_the_curves_eV": {"HSE06": "over 2.5", "DD-r²SCAN": "over 2.5", "HISS": "over 2.5"}, "Marcus's_barrier_eV": {"HSE06": "over 2.5", "DD-r²SCAN": "over 2.5", "HISS": "over 2.5", "r²SCAN": "over 2.5"}, "emitted_light_eV": {"HSE06": 3.88, "DD-r²SCAN": 4.27, "HISS": 4.46, "r²SCAN": 3.15}, "its_width_at_0_K_eV": {"HSE06": 0.54, "DD-r²SCAN": 0.55, "HISS": 0.56, "r²SCAN": 0.52}, "doubts_on_the_cross_section": "In HSE06 the capture releases over three times its relaxation energy, where one vibration gives far too little, and other routes usually take over. The coupling along the line is very weak, as it is where symmetry forbids it, so other vibrations, or a band just past the edge, may carry the capture.", "direct_multiphonon_cross_section_at_300_K_cm²": {"HSE06": "under 1e-24", "DD-r²SCAN": "under 1e-24", "HISS": "under 1e-24", "r²SCAN": "under 1e-24"}, "in_HSE06": {"coupling_eV_per_u½Å": 0.0006, "coupling_taken_at": "P_Hf(0)", "Sommerfeld_factor_at_300_K": 1.0}}, "agreement_between_methods": {"the_level_lies": {"in the gap's upper half": "HSE06, DD-r²SCAN, HISS and r²SCAN"}, "the_lower_barrier_on_the_curves_is": {"the electron's": "HSE06, DD-r²SCAN, HISS and r²SCAN"}, "the_electron's_capture_is": {"not inverted": "HSE06, DD-r²SCAN, HISS and r²SCAN"}, "the_hole's_capture_is": {"inverted": "HSE06, DD-r²SCAN, HISS and r²SCAN"}, "range_of_λ_among_the_hybrids_as_percent_of_its_mean": 6}, "atoms_in_HSE06": {"orbital_that_takes_the_carrier": "By Löwdin's projections at x = 0.5 and one k-point, which can make like atoms differ, it has 32% on Hf1 (mostly d), 21% on Hf3 (mostly d) and 9% on Hf2 (mostly d), and 8% on the half of the atoms that is furthest from the defect.", "bonds_and_near_distances_that_change_most_Å_from_+1_to_0": ["Hf1–Hf3 3.65 → 3.42", "Hf5–O7 2.240 → 2.123", "O6–Hf6 2.185 → 2.082", "Hf3–O8 1.967 → 2.049", "Hf1–O9 2.029 → 2.105", "O10–Hf4 2.274 → 2.217", "Hf1–O5 2.016 → 2.071"], "columns": "atom | place at x = 0, in Å from the defect's middle | move to x = 1, in Å | moments at x = 0 and 1, in μB | Bader charges likewise", "nearest_atoms": ["P1 | 0.00 0.00 0.00 | 0.02 0.09 0.06 | 0.00 0.02 | 3.85 3.84", "O1 | -1.01 -0.81 -0.80 | -0.04 0.17 0.11 | 0.00 0.06 | -1.55 -1.58", "O2 | 1.23 -0.93 0.20 | 0.00 0.06 0.01 | 0.00 0.00 | -1.54 -1.54", "O3 | 0.46 1.30 -0.72 | 0.03 0.08 0.04 | 0.00 0.00 | -1.55 -1.55", "O4 | -0.07 0.48 1.51 | 0.06 0.08 0.07 | 0.00 0.01 | -1.52 -1.53", "Hf1 | -2.91 -2.54 -0.28 | 0.10 0.02 -0.09 | 0.00 0.30 | 2.78 2.54", "Hf2 | -2.49 -0.26 -3.04 | 0.03 -0.04 0.02 | 0.00 0.10 | 2.77 2.73", "Hf3 | -0.16 -3.05 -2.62 | -0.10 0.05 0.03 | 0.00 0.25 | 2.74 2.55", "O5 | -4.12 -1.05 0.34 | 0.03 0.01 -0.03 | 0.00 0.01 | -1.34 -1.35", "O6 | -3.44 -1.84 -2.19 | -0.15 0.04 -0.03 | 0.00 0.04 | -1.38 -1.40", "O7 | -1.75 -4.01 -1.60 | -0.04 -0.17 0.00 | 0.00 0.04 | -1.41 -1.43", "Hf4 | -0.23 -8.17 -2.60 | 0.00 -0.01 0.01 | 0.00 0.00 | 2.77 2.77", "Hf5 | -2.47 -5.58 -3.02 | -0.01 -0.03 0.01 | 0.00 0.01 | 2.77 2.77", "O8 | 0.95 -4.51 -3.32 | -0.04 -0.03 0.05 | 0.00 0.01 | -1.34 -1.36", "O9 | -4.58 -3.62 -0.65 | 0.03 -0.03 -0.04 | 0.00 0.01 | -1.35 -1.36", "O10 | -1.37 -6.60 -1.41 | 0.02 -0.08 0.01 | 0.00 0.00 | -1.41 -1.41", "Hf6 | -5.29 -2.96 -2.55 | 0.00 -0.01 0.01 | 0.00 0.02 | 2.79 2.77"]}, "curves_in_HSE06": {"columns": "x | Q in u½Å | the cell's energy in eV above its own minimum, of P_Hf(+1) | of P_Hf(0). Brackets mark a point that the curve leaves out, as one charge's electrons are changing their state there or before it, and a dash one that wasn't obtained.", "points": ["-1.59 | -5.44 | 2.605 | –", "-1.17 | -4.01 | 1.403 | (1.884)", "-0.77 | -2.63 | 0.602 | (1.109)", "-0.37 | -1.28 | 0.141 | (0.665)", "0.00 | 0.00 | 0.000 | (0.508)", "0.25 | 0.86 | 0.063 | (0.388)", "0.50 | 1.71 | 0.252 | 0.196", "0.75 | 2.57 | 0.566 | 0.053", "1.00 | 3.42 | 1.005 | 0.000", "1.41 | 4.83 | 2.002 | 0.161", "1.79 | 6.12 | 3.204 | 0.613", "2.18 | 7.44 | 4.729 | 1.408", "2.58 | 8.82 | 6.615 | 2.606"]}, "host_crystal": {"primitive_cell_Å": ["5.1136 0.0000 -0.0068", "0.0000 5.1816 0.0000", "-0.8647 0.0000 5.2237"], "supercell_matrix": [[-1, 2, -1], [1, 2, 1], [2, -1, -1]], "nearest_image_Å": 12.4, "means_over_directions_in_r²SCAN": {"optical_permittivity": 4.55, "static_permittivity": 17.6, "mean_longitudinal_optical_phonon_meV": 83}, "masses_of_one_band_and_valley_in_HSE06": {"electron": {"density_of_states": 1.6, "harmonic_mean": 1.3}, "hole": {"density_of_states": 3.1, "harmonic_mean": 2.7}}}, "notes_on_the_results": {"notes_with_values_in_HSE06_unless_they_name_another_method": ["This P_Hf(0) lies 1.43 eV above the lowest that was found at that charge, and so is metastable. The level between the two charges' lowest states is at 3.74 eV from the valence band's edge.", "P_Hf(0) is never the lowest charge (a negative U), by at least 0.54 eV: +1 and -1 are equal at 3.20 eV from the valence band's edge."]}, "run_times": ["HSE06 relaxation and search for lower electronic states in our DFT code, 4 runs (144 atoms): 30 to 39 s each on one H200.", "HSE06 in our DFT code: both charges' relaxations, the points of both curves, and the searches for lower electronic states (144 atoms): 221 s on one H200.", "HSE06 relaxation of the perfect supercell, and band edges in the primitive cell, in our DFT code (144 atoms): 19 s on one H200.", "HSE06 electron–phonon couplings with the band edges in our DFT code (144 atoms): 106 s on one H200.", "DD-r²SCAN in our DFT code: both charges' relaxations, the points of both curves, and the searches for lower electronic states (144 atoms): 262 s on one H200.", "DD-r²SCAN relaxation of the perfect supercell, and band edges in the primitive cell, in our DFT code (144 atoms): 17 s on one H200.", "HISS in our DFT code: both charges' relaxations, the points of both curves, and the searches for lower electronic states (144 atoms): 267 s on one H200.", "HISS relaxation of the perfect supercell, and band edges in the primitive cell, in our DFT code (144 atoms): 49 s on one H200.", "r²SCAN in our DFT code: both charges' relaxations, the points of both curves, and the searches for lower electronic states (144 atoms): 1,145 s on 32 vCPUs (Intel Xeon).", "r²SCAN relaxation of the perfect supercell, and band edges in the primitive cell, in our DFT code (144 atoms): 20 s on 32 vCPUs (AMD EPYC)."]}